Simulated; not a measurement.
{"formula": "Nb6VCr", "space_group": "I4/mmm", "property": "Bader charges", "method": {"name": "r²SCAN, with Bader's analysis of the density", "program": "our DFT code", "known_error": "In our tests on over 100 crystals, our DFT code's and VASP's mean charges of an element differed by 0.01 e in the median, and by about 0.3 e at most, in perchlorates, where our DFT code's match a calculation with all the electrons."}, "notes": ["Sites are numbered by element in the order of the structure's list, and are given only where an element's atoms differ by 0.05 e or more.", "A Bader charge is not an oxidation state: in a salt it's usually smaller, and in an alloy it also counts how the atoms share the space.", "Our own script averages the atoms' charges, and gives any maximum of the density on a bond between two like atoms of a non-metal or metalloid to those atoms.", "Electrons between the atoms, as in an electride, count as an atom's unless the density has a maximum there.", "The remaining notes are on the crystal's structure and ground state.", "r²SCAN puts the magnetic metals Cr, Fe and Co too low in energy beside many of their compounds, so one that has been made can seem unstable, most of all where that element is among its competing phases.", "r²SCAN can give a metal moments that are too large, or that the real one lacks, and can choose the wrong order."], "structure": {"cell": {"a": 4.602, "c": 12.761}, "sites": [["Nb", "4e", 0, 0, 0.2496], ["Nb", "8g", 0, 0.5, 0.1204], ["V", "2a", 0, 0, 0], ["Cr", "2b", 0, 0, 0.5]], "relaxed_in": "r²SCAN", "starting_structure": "a calculated one from the Alexandria database"}, "values": {"mean_charges_e": {"Nb": 0.03, "V": 0.2, "Cr": -0.36}, "charges_of_unlike_sites_e": {"Nb1": -0.02, "Nb2": 0.05}, "mean_basin_volumes_Å3": {"Nb": 17.7, "V": 13.7, "Cr": 15.4}}, "ground_state": {"method": "r²SCAN", "program": "our DFT code", "energy_above_hull_meV_per_atom": 89, "magnetic_order": "ferrimagnetic"}, "run_times": {"this_property": ["Our DFT code, r²SCAN single point with Bader charges (8 atoms, 800 k-points, spin-polarised): 4.0 min on 4 vCPUs (Intel Xeon)."]}}